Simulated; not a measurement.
{"formula": "LaPt4ZnAl2", "space_group": "R-3m", "property": "optical response and colour of a metal", "method": {"name": "r²SCAN", "program": "dft", "known_error": "In our tests on 21 metals, its reflectance near 633 nm missed the measured one by 4 percentage points in the median, but by 19 to 28 in copper, TiN and AuAl₂, and in an earlier test by 38 in VN."}, "notes": ["The spectrum is that of independent particles, without local fields or spin–orbit coupling. The free electrons' damping isn't calculated, but taken as 0.1 eV. The transitions between bands are smeared by 0.1 eV, and their lifetimes, which would smooth peaks and dips, are left out.", "A reflectance is a flat surface's at normal incidence, and the colour is that of its mirror reflection in daylight. They and ε are means over polarisations. The film is free-standing and has that mean ε, and the sunlight is AM1.5G. The sphere is far smaller than the wavelength, and a value for a range is a mean over photon energy.", "r²SCAN misplaces the f levels of La, so the transitions from or to them are unreliable.", "The lowest plasmon is taken as the first energy at which ε₁ rises through zero with an ε₂ under 2, or under 5 if that zero is sharp. The strongest peak of energy loss can lie far higher. Over 8 eV ε₁ often grazes zero, so the plasmon can be many eV wide, and another zero could have counted. Its energy hasn't been tested against measurement."], "structure": {"cell": {"a": 4.26, "c": 26.914}, "sites": [["La", "3a", 0, 0, 0], ["Pt", "6c", 0, 0, 0.1348], ["Pt", "6c", 0, 0, 0.4057], ["Zn", "3b", 0, 0, 0.5], ["Al", "6c", 0, 0, 0.2356]], "relaxed_in": "r²SCAN", "starting_structure": "a calculated one from the Alexandria database"}, "values": {"unscreened_plasma_energy_of_free_electrons_eV": 4.99, "least_unscreened_plasma_energy_over_polarisations_eV": 3.39, "polarisation_of_plasmon_and_onset": "across c", "lowest_plasmon_eV": 15.19, "interband_onset_eV": null, "reflectance_percent": {"450 nm": 51, "550 nm": 67, "633 nm": 69, "650 nm": 69}, "permittivity_at_633_nm": {"ε1": -13, "ε2": 23}, "interband_ε2": {"0.5 eV": 37, "0.75 eV": 42, "1 eV": 47, "1.25 eV": 33, "1.5 eV": 33, "2 eV": 21, "3 eV": 9.3, "5 eV": 6.9}, "plasmonic_quality_−ε1/ε2_at_633_nm": 0.56, "colour_CIELAB": {"L*": 85, "a*": -2, "b*": 12, "C*": 12}, "sunlight_absorbed_by_an_opaque_piece_percent": 35, "daylight_through_a_10_nm_film_percent": 26, "width_of_hyperbolic_range_eV": 0.0, "absorption_of_a_small_sphere_in_water_um2_per_um3": {"400 to 700 nm": 21, "700 to 1350 nm": 3.6}, "mean_interband_ε2_from_800_to_2500_nm": 39}, "ground_state": {"method": "r²SCAN", "program": "dft", "energy_above_hull_meV_per_atom": 33, "magnetic_order": "none"}, "notes_on_the_results": {"notes": ["The free electrons' plasma energy is 4.99 eV (5.6 across c and 3.4 along c). The plasmon is given for light polarised across c, where the crystal conducts best. That polarisation's ε₁ first rises through zero at 3.81 eV, but with an ε₂ of 7.3 that is too damped to count as a plasmon. The lowest zero that is sharp, or has little loss, is the plasmon at 15.19 eV.", "Up to 8 eV, the mean ε₂ of the transitions between bands has a local peak of 46 at 1.0 eV. For light polarised across c, the ε₂ of the transitions between bands is already over 1 at 0.3 eV, the lowest energy that is looked at, so no onset is given. A clear window, in which it stays under 1 just above the plasmon, is looked for only where the plasmon lies under 5 eV.", "The absorption of a small sphere of it in water has no strong, clear peak between 0.5 and 5 eV, but rises to 67 μm² per μm³ by 5 eV. The sphere's plasmon needs ε₁ near −3.5 and a small ε₂.", "From 0.44 eV to 1.71 eV, ε₁ is negative for one polarisation and positive for another, and that is the widest of several such stretches. But to count as hyperbolic it has to be larger in size than ε₂ in both, and no such range is 0.05 eV wide. Within that stretch it comes nearest at 1.35 eV, where ε is −17 + 29i across c and 18 + 31i along c."]}, "run_times": {"this_property": ["r²SCAN single point with independent-particle optics (8 atoms, 400 k-points, 126 bands, k·p interpolation between the k-points): 84 s on 4 vCPUs (AMD EPYC)."]}}